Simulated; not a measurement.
{"material": "amorphous Ti₀.₆Hf₀.₄O₁.₇₁N₀.₁₉ on Si", "family": "amorphous insulators on silicon, germanium and other cubic channels", "design": {"channel": "Si", "host": "Ti", "guest": "Hf", "share": 0.4, "nitrogen": 0.1}, "what": "one periodic stack of amorphous Ti₀.₆Hf₀.₄O₁.₇₁N₀.₁₉ and Si(001), with two interfaces", "formula": "Hf16Ti24N10O81Si88", "method": "A stack is periodic, with two abrupt interfaces on Si(001), and has no native oxide, interlayer, hydrogen or fixed charge. The insulator has just enough extra anions to take the electrons of the faces' cut bonds. The insulator was melted and quenched between the faces by the learned potential PET-MAD, with every mass set to 25 u, under restraints that keep the channel whole, its back bonds free of anions, the anions apart and the film unpolarised. Then r²SCAN relaxed it for up to about eight steps at one k-point, with the channel's inner planes held, and lined up the two sides by the potentials at their atoms. The insulator's edges are medians over 6 cells of the glass alone, which PET-MAD quenched and r²SCAN relaxed. They are from PBE0 with 1/ε∞ of exact exchange, in one snapshot of PET-MAD's zero-point and 300 K vibrations. The channel's edges are HSE06's at r²SCAN's lattice, with the valence edge raised as spin–orbit coupling raises r²SCAN's. The code is our DFT code, but for the channel's lattice and spin–orbit shift and the glass's ε∞, which are VASP's.", "check_against_measurements": {"summary": "This method failed its check, against internal photoemission from one group on 12 channels and photoemission from seven groups on silicon. Between channels, a change in the insulator's conduction edge over the channel's valence edge was 0.68 eV off (root mean square), where 0.5 was allowed and predicting no change gives 0.70. A change of insulator was 0.69 eV off for electrons, against 0.64, and 0.87 for holes, against 0.92. Without silica, both were about twice as far off as predicting no change. Against internal photoemission, the conduction edges of insulators other than silica lay 0.5 eV too low on silicon, on average, and 0.5 eV too high on germanium. Barriers for holes were 0.7 eV too high on average, and Al₂O₃'s and HfO₂'s on silicon 0.9 to 2.3 eV too high. Nine of the alloy channels weren't compared, SiGe among them. The channel's gap, which the barrier for electrons subtracts, is unchecked, as are the density, the permittivity and the bonds.", "properties": {}}, "caveats": ["The potential feels no long-range field, and it sets where the ions near the interface end up, and so the interface's dipole. Melting eight pairs again in r²SCAN moved their mean barriers by up to 0.7 eV, and the standard errors leave that out.", "A stack has a gap if r²SCAN gives it over 0.3 eV at its one k-point. The others are averaged in, and the mean is unsound if they are the majority.", "By our own rule, a cell is partly crystallised if its cations' strongest Bragg peak is over half a perfect crystal's. Glassy ones have 0.15 to 0.4 of it, and some lie between.", "The hybrid's gaps of these glasses can miss those of real films by about 2 eV either way. Silica's is 9.9 eV against a measured 8.9 (Afanas'ev and Stesmans, 2000)."], "against_photoemission": "This very pair wasn't compared. In the check's TiO₂ on Si, the barrier for holes is 1.13 eV above one group's measured value. Nitrogen moves the valence edge, and this design may miss by another amount.", "this_stack": {"electron_barrier_ev": null, "hole_barrier_ev": null, "r2scan_gap_at_one_k_point_ev": 0.018}, "mean_of_all_stacks": {"electron_barrier_ev": null, "hole_barrier_ev": null, "percent_with_a_gap": 20.0}, "partly_crystallised": false, "strongest_bragg_peak_of_the_cations": 0.32, "mean_atom_of_the_channel_faces": {"bonds_to_insulator_anions": 2.0, "bonds_to_insulator_cations": 0.062, "bonds_along_the_face": 0.0, "share_with_under_four_bonds": 0.0}, "largest_force_left_ev_angstrom": 0.073, "quench_ps": 13.8, "structure_from_learned_potential": {"lattice_angstrom": [[10.88, 0.0, 0.0], [0.0, 10.88, 0.0], [0.0, 0.0, 30.907]], "sites_fractional": [["Si", 0.988, 0.9837, 0.4376], ["Si", 0.2759, 0.278, 0.4461], ["Si", 0.0237, 0.5185, 0.4405], ["Si", 0.2283, 0.7244, 0.4388], ["Si", 0.5199, 0.0192, 0.4407], ["Si", 0.7267, 0.2255, 0.4408], ["Si", 0.4843, 0.488, 0.4467], ["Si", 0.7805, 0.7782, 0.4421], ["Si", 0.1311, 0.3744, 0.3981], ["Si", 0.375, 0.1301, 0.3992], ["Si", 0.1268, 0.8719, 0.395], ["Si", 0.3785, 0.6219, 0.3976], ["Si", 0.6238, 0.3784, 0.3998], ["Si", 0.8745, 0.1257, 0.3962], ["Si", 0.6297, 0.8759, 0.3976], ["Si", 0.8775, 0.6272, 0.398], ["Si", 0.002, 0.2519, 0.3535], ["Si", 0.2525, 0.0028, 0.3536], ["Si", 0.0, 0.7488, 0.3516], ["Si", 0.2522, 0.4999, 0.3524], ["Si", 0.5004, 0.2528, 0.3535], ["Si", 0.7504, 0.0007, 0.3518], ["Si", 0.5018, 0.7507, 0.3538], ["Si", 0.7502, 0.5009, 0.3543], ["Si", 0.125, 0.125, 0.308], ["Si", 0.375, 0.375, 0.308], ["Si", 0.125, 0.625, 0.308], ["Si", 0.375, 0.875, 0.308], ["Si", 0.625, 0.125, 0.308], ["Si", 0.875, 0.375, 0.308], ["Si", 0.625, 0.625, 0.308], ["Si", 0.875, 0.875, 0.308], ["Si", 0.0, 0.0, 0.264], ["Si", 0.25, 0.25, 0.264], ["Si", 0.0, 0.5, 0.264], ["Si", 0.25, 0.75, 0.264], ["Si", 0.5, 0.0, 0.264], ["Si", 0.75, 0.25, 0.264], ["Si", 0.5, 0.5, 0.264], ["Si", 0.75, 0.75, 0.264], ["Si", 0.125, 0.375, 0.22], ["Si", 0.375, 0.125, 0.22], ["Si", 0.125, 0.875, 0.22], ["Si", 0.375, 0.625, 0.22], ["Si", 0.625, 0.375, 0.22], ["Si", 0.875, 0.125, 0.22], ["Si", 0.625, 0.875, 0.22], ["Si", 0.875, 0.625, 0.22], ["Si", 0.0, 0.25, 0.176], ["Si", 0.25, 0.0, 0.176], ["Si", 0.0, 0.75, 0.176], ["Si", 0.25, 0.5, 0.176], ["Si", 0.5, 0.25, 0.176], ["Si", 0.75, 0.0, 0.176], ["Si", 0.5, 0.75, 0.176], ["Si", 0.75, 0.5, 0.176], ["Si", 0.125, 0.125, 0.132], ["Si", 0.375, 0.375, 0.132], ["Si", 0.125, 0.625, 0.132], ["Si", 0.375, 0.875, 0.132], ["Si", 0.625, 0.125, 0.132], ["Si", 0.875, 0.375, 0.132], ["Si", 0.625, 0.625, 0.132], ["Si", 0.875, 0.875, 0.132], ["Si", 0.0017, 0.9972, 0.0889], ["Si", 0.2467, 0.2534, 0.0858], ["Si", 0.9958, 0.498, 0.087], ["Si", 0.2518, 0.7489, 0.0864], ["Si", 0.4976, 0.9987, 0.0872], ["Si", 0.7447, 0.2576, 0.0879], ["Si", 0.496, 0.4986, 0.0859], ["Si", 0.7514, 0.7485, 0.0879], ["Si", 0.1144, 0.3748, 0.0405], ["Si", 0.3687, 0.1212, 0.0426], ["Si", 0.1257, 0.8754, 0.0431], ["Si", 0.3654, 0.6156, 0.0403], ["Si", 0.6168, 0.3737, 0.0394], ["Si", 0.8727, 0.1264, 0.0495], ["Si", 0.625, 0.8701, 0.0443], ["Si", 0.8665, 0.618, 0.0423], ["Si", 0.0035, 0.2227, 0.9997], ["Si", 0.2239, 0.022, 0.9964], ["Si", 0.0122, 0.7308, 0.0035], ["Si", 0.2114, 0.5166, 0.9932], ["Si", 0.5117, 0.2192, 0.9975], ["Si", 0.7324, 0.0242, 0.0057], ["Si", 0.5136, 0.7285, 0.0017], ["Si", 0.7175, 0.5207, 0.9942], ["Hf", 0.0546, 0.696, 0.9168], ["O", 0.9683, 0.207, 0.5511], ["Ti", 0.3988, 0.1895, 0.8957], ["O", 0.8068, 0.0044, 0.9604], ["Hf", 0.738, 0.5339, 0.7986], ["O", 0.1329, 0.3701, 0.8382], ["O", 0.4318, 0.2478, 0.7566], ["O", 0.9869, 0.6716, 0.5855], ["O", 0.6124, 0.8722, 0.7418], ["O", 0.9594, 0.4259, 0.5897], ["O", 0.4019, 0.4824, 0.7944], ["Ti", 0.9299, 0.9426, 0.6654], ["O", 0.5278, 0.7998, 0.5542], ["Ti", 0.2124, 0.1779, 0.6642], ["N", 0.1801, 0.2389, 0.6057], ["O", 0.1245, 0.6236, 0.4542], ["O", 0.817, 0.2277, 0.6151], ["O", 0.9262, 0.2422, 0.9545], ["Ti", 0.646, 0.6399, 0.5268], ["O", 0.62, 0.4646, 0.859], ["O", 0.6143, 0.627, 0.9841], ["Ti", 0.0011, 0.2726, 0.617], ["O", 0.1167, 0.0777, 0.7014], ["N", 0.7274, 0.7193, 0.4888], ["Ti", 0.744, 0.3984, 0.8923], ["N", 0.3689, 0.3465, 0.8743], ["Hf", 0.0288, 0.5113, 0.8329], ["O", 0.6849, 0.0477, 0.5993], ["O", 0.8031, 0.0629, 0.6885], ["O", 0.6245, 0.1215, 0.4539], ["N", 0.1783, 0.8085, 0.8863], ["O", 0.7365, 0.634, 0.7419], ["O", 0.3241, 0.0627, 0.8539], ["O", 0.8531, 0.4542, 0.8521], ["O", 0.5108, 0.1864, 0.8362], ["O", 0.4768, 0.481, 0.7042], ["O", 0.6892, 0.5292, 0.6426], ["O", 0.0614, 0.0482, 0.4767], ["O", 0.3807, 0.3821, 0.4569], ["Hf", 0.88, 0.3678, 0.5277], ["O", 0.0257, 0.7315, 0.7584], ["N", 0.8602, 0.8963, 0.6135], ["O", 0.728, 0.7005, 0.5825], ["O", 0.0911, 0.9611, 0.8241], ["Ti", 0.3736, 0.121, 0.7987], ["O", 0.9405, 0.0722, 0.762], ["N", 0.0861, 0.8631, 0.6499], ["O", 0.8635, 0.839, 0.7085], ["O", 0.46, 0.2429, 0.9489], ["Ti", 0.0475, 0.8362, 0.5913], ["O", 0.3273, 0.8056, 0.7026], ["O", 0.5686, 0.0966, 0.6926], ["O", 0.7796, 0.2748, 0.4869], ["Hf", 0.2154, 0.708, 0.7515], ["O", 0.4524, 0.3979, 0.6148], ["O", 0.3586, 0.5933, 0.878], ["N", 0.1171, 0.6341, 0.9789], ["O", 0.7608, 0.4966, 0.5486], ["Ti", 0.4479, 0.4745, 0.8497], ["O", 0.4351, 0.8295, 0.8613], ["O", 0.2175, 0.1621, 0.7813], ["O", 0.2478, 0.4361, 0.9506], ["O", 0.5574, 0.8538, 0.6509], ["Ti", 0.7022, 0.1451, 0.6518], ["Hf", 0.1773, 0.0042, 0.8896], ["Hf", 0.5239, 0.8234, 0.7975], ["Hf", 0.77, 0.8256, 0.8579], ["O", 0.7969, 0.0094, 0.8727], ["O", 0.1533, 0.6606, 0.8166], ["O", 0.74, 0.2283, 0.8884], ["Ti", 0.6458, 0.0972, 0.8559], ["O", 0.0798, 0.5225, 0.8957], ["O", 0.2867, 0.7736, 0.4835], ["Ti", 0.0991, 0.0477, 0.7684], ["O", 0.6571, 0.8075, 0.9088], ["O", 0.2213, 0.2031, 0.9072], ["O", 0.2892, 0.3114, 0.6826], ["O", 0.6532, 0.2997, 0.6788], ["O", 0.1141, 0.1238, 0.9909], ["O", 0.6229, 0.1195, 0.9921], ["O", 0.462, 0.9646, 0.4848], ["O", 0.6951, 0.121, 0.7786], ["Ti", 0.0915, 0.4884, 0.6815], ["Hf", 0.6537, 0.8604, 0.5995], ["O", 0.9887, 0.0941, 0.6305], ["N", 0.1935, 0.5304, 0.7283], ["Ti", 0.2821, 0.3921, 0.6068], ["Hf", 0.1346, 0.1145, 0.5304], ["Ti", 0.5637, 0.4341, 0.6572], ["O", 0.9783, 0.4576, 0.4864], ["O", 0.2224, 0.2325, 0.4922], ["Hf", 0.6098, 0.2418, 0.7429], ["O", 0.2692, 0.0051, 0.5483], ["N", 0.1898, 0.5258, 0.6333], ["Hf", 0.4798, 0.9372, 0.7], ["O", 0.2016, 0.7564, 0.5722], ["O", 0.2394, 0.4712, 0.5568], ["Ti", 0.2944, 0.7259, 0.853], ["O", 0.6301, 0.9422, 0.8279], ["O", 0.1658, 0.8986, 0.7472], ["N", 0.9321, 0.7204, 0.8615], ["O", 0.9418, 0.5807, 0.6765], ["Ti", 0.0212, 0.8025, 0.8179], ["O", 0.0121, 0.0509, 0.9059], ["O", 0.8591, 0.8616, 0.7988], ["O", 0.5352, 0.5473, 0.4915], ["Ti", 0.8895, 0.6644, 0.7281], ["Ti", 0.2042, 0.9237, 0.688], ["Ti", 0.1485, 0.5969, 0.5801], ["Hf", 0.7856, 0.9733, 0.7535], ["Ti", 0.2059, 0.3704, 0.8957], ["O", 0.916, 0.5345, 0.7776], ["Ti", 0.5138, 0.8779, 0.9123], ["O", 0.2687, 0.9872, 0.9473], ["O", 0.4212, 0.9852, 0.7695], ["O", 0.5425, 0.0483, 0.9019], ["Ti", 0.8666, 0.1068, 0.9199], ["O", 0.6678, 0.391, 0.7708], ["O", 0.3243, 0.0366, 0.6675], ["Hf", 0.3692, 0.8689, 0.5275], ["O", 0.4559, 0.8075, 0.9613], ["O", 0.0129, 0.9728, 0.5568], ["O", 0.6537, 0.7008, 0.8209], ["O", 0.0385, 0.3247, 0.6719], ["Hf", 0.3439, 0.4127, 0.7384], ["O", 0.9485, 0.786, 0.9589], ["O", 0.7553, 0.4672, 0.946], ["O", 0.3589, 0.7367, 0.7916], ["Hf", 0.8339, 0.5671, 0.6065], ["O", 0.8848, 0.8835, 0.4541], ["Ti", 0.8786, 0.063, 0.5867]]}, "structure_after_r2scan": {"lattice_angstrom": [[10.88, 0.0, 0.0], [0.0, 10.88, 0.0], [0.0, 0.0, 30.907]], "sites_fractional": [["Si", 0.9897, 0.9821, 0.4369], ["Si", 0.279, 0.2791, 0.4442], ["Si", 0.0264, 0.5192, 0.4395], ["Si", 0.2293, 0.7246, 0.4378], ["Si", 0.5226, 0.0184, 0.4405], ["Si", 0.7281, 0.2238, 0.4408], ["Si", 0.4864, 0.4874, 0.4455], ["Si", 0.7831, 0.7789, 0.4411], ["Si", 0.1321, 0.3742, 0.3974], ["Si", 0.3766, 0.1285, 0.399], ["Si", 0.1279, 0.8715, 0.3943], ["Si", 0.3803, 0.6225, 0.3973], ["Si", 0.6261, 0.3772, 0.3996], ["Si", 0.8758, 0.1253, 0.3962], ["Si", 0.6308, 0.8759, 0.3972], ["Si", 0.8785, 0.6265, 0.3976], ["Si", 0.0021, 0.2517, 0.3533], ["Si", 0.2531, 0.0029, 0.3532], ["Si", 0.0004, 0.7486, 0.3514], ["Si", 0.253, 0.5006, 0.3524], ["Si", 0.5011, 0.2524, 0.3535], ["Si", 0.751, 0.0012, 0.3519], ["Si", 0.5026, 0.7513, 0.3535], ["Si", 0.7507, 0.5006, 0.354], ["Si", 0.125, 0.125, 0.308], ["Si", 0.375, 0.375, 0.308], ["Si", 0.125, 0.625, 0.308], ["Si", 0.375, 0.875, 0.308], ["Si", 0.625, 0.125, 0.308], ["Si", 0.875, 0.375, 0.308], ["Si", 0.625, 0.625, 0.308], ["Si", 0.875, 0.875, 0.308], ["Si", 0.0, 0.0, 0.264], ["Si", 0.25, 0.25, 0.264], ["Si", 0.0, 0.5, 0.264], ["Si", 0.25, 0.75, 0.264], ["Si", 0.5, 0.0, 0.264], ["Si", 0.75, 0.25, 0.264], ["Si", 0.5, 0.5, 0.264], ["Si", 0.75, 0.75, 0.264], ["Si", 0.125, 0.375, 0.22], ["Si", 0.375, 0.125, 0.22], ["Si", 0.125, 0.875, 0.22], ["Si", 0.375, 0.625, 0.22], ["Si", 0.625, 0.375, 0.22], ["Si", 0.875, 0.125, 0.22], ["Si", 0.625, 0.875, 0.22], ["Si", 0.875, 0.625, 0.22], ["Si", 0.0, 0.25, 0.176], ["Si", 0.25, 0.0, 0.176], ["Si", 0.0, 0.75, 0.176], ["Si", 0.25, 0.5, 0.176], ["Si", 0.5, 0.25, 0.176], ["Si", 0.75, 0.0, 0.176], ["Si", 0.5, 0.75, 0.176], ["Si", 0.75, 0.5, 0.176], ["Si", 0.125, 0.125, 0.132], ["Si", 0.375, 0.375, 0.132], ["Si", 0.125, 0.625, 0.132], ["Si", 0.375, 0.875, 0.132], ["Si", 0.625, 0.125, 0.132], ["Si", 0.875, 0.375, 0.132], ["Si", 0.625, 0.625, 0.132], ["Si", 0.875, 0.875, 0.132], ["Si", 0.0021, 0.9978, 0.0893], ["Si", 0.2465, 0.2539, 0.0862], ["Si", 0.9959, 0.499, 0.0871], ["Si", 0.2509, 0.7504, 0.0866], ["Si", 0.4984, 0.9988, 0.0873], ["Si", 0.7445, 0.2581, 0.0885], ["Si", 0.4961, 0.5001, 0.0862], ["Si", 0.7514, 0.7485, 0.088], ["Si", 0.117, 0.3782, 0.0406], ["Si", 0.3698, 0.1224, 0.0431], ["Si", 0.1258, 0.8777, 0.0428], ["Si", 0.3664, 0.6185, 0.0406], ["Si", 0.6185, 0.3756, 0.04], ["Si", 0.8743, 0.1288, 0.0505], ["Si", 0.6274, 0.8725, 0.0441], ["Si", 0.8681, 0.6198, 0.042], ["Si", 0.0056, 0.2257, 0.0016], ["Si", 0.2249, 0.0256, 0.997], ["Si", 0.0134, 0.7333, 0.0037], ["Si", 0.2152, 0.5207, 0.994], ["Si", 0.5148, 0.2206, 0.9995], ["Si", 0.7357, 0.0278, 0.0067], ["Si", 0.5163, 0.7294, 0.0027], ["Si", 0.7188, 0.522, 0.9952], ["Hf", 0.0623, 0.7027, 0.9175], ["O", 0.98, 0.2073, 0.5498], ["Ti", 0.399, 0.1934, 0.8984], ["O", 0.8132, 0.0091, 0.9616], ["Hf", 0.7474, 0.5377, 0.797], ["O", 0.1446, 0.3813, 0.8378], ["O", 0.4448, 0.2519, 0.7565], ["O", 0.9997, 0.67, 0.5826], ["O", 0.6214, 0.8761, 0.7406], ["O", 0.967, 0.4252, 0.5881], ["O", 0.411, 0.4853, 0.7931], ["Ti", 0.941, 0.9456, 0.6619], ["O", 0.533, 0.7962, 0.5533], ["Ti", 0.2267, 0.1809, 0.6614], ["N", 0.1952, 0.2424, 0.6033], ["O", 0.1256, 0.6247, 0.4539], ["O", 0.8268, 0.2281, 0.6122], ["O", 0.9295, 0.2457, 0.9561], ["Ti", 0.6487, 0.6384, 0.5253], ["O", 0.627, 0.4703, 0.8586], ["O", 0.6155, 0.6276, 0.9845], ["Ti", 0.0101, 0.2716, 0.6155], ["O", 0.1329, 0.0822, 0.7], ["N", 0.7288, 0.7179, 0.4874], ["Ti", 0.7496, 0.4034, 0.8923], ["N", 0.381, 0.3475, 0.8736], ["Hf", 0.0356, 0.5186, 0.8332], ["O", 0.698, 0.046, 0.594], ["O", 0.8106, 0.0612, 0.6851], ["O", 0.6259, 0.1207, 0.4547], ["N", 0.1912, 0.8125, 0.8879], ["O", 0.7473, 0.6369, 0.7407], ["O", 0.3302, 0.0699, 0.8546], ["O", 0.8602, 0.4591, 0.8524], ["O", 0.5237, 0.1846, 0.8365], ["O", 0.4963, 0.4756, 0.7041], ["O", 0.7054, 0.5337, 0.6421], ["O", 0.0663, 0.0465, 0.4753], ["O", 0.383, 0.3823, 0.4562], ["Hf", 0.8862, 0.3658, 0.5264], ["O", 0.0351, 0.7356, 0.7565], ["N", 0.8748, 0.893, 0.6107], ["O", 0.7388, 0.7022, 0.5799], ["O", 0.1022, 0.9618, 0.8223], ["Ti", 0.386, 0.1262, 0.7988], ["O", 0.9534, 0.073, 0.7594], ["N", 0.0997, 0.8671, 0.6471], ["O", 0.876, 0.8398, 0.706], ["O", 0.4622, 0.2465, 0.9508], ["Ti", 0.055, 0.8376, 0.589], ["O", 0.3399, 0.8103, 0.7014], ["O", 0.5743, 0.1003, 0.6879], ["O", 0.7834, 0.2736, 0.4865], ["Hf", 0.2259, 0.7127, 0.7501], ["O", 0.4654, 0.4032, 0.6132], ["O", 0.355, 0.59, 0.8761], ["N", 0.1206, 0.6384, 0.9795], ["O", 0.7667, 0.4948, 0.5476], ["Ti", 0.455, 0.4778, 0.8488], ["O", 0.4451, 0.827, 0.8612], ["O", 0.2285, 0.1659, 0.7809], ["O", 0.2558, 0.4439, 0.9507], ["O", 0.5732, 0.8565, 0.6486], ["Ti", 0.7099, 0.1426, 0.6476], ["Hf", 0.1834, 0.0063, 0.889], ["Hf", 0.533, 0.8303, 0.7969], ["Hf", 0.7761, 0.8302, 0.8572], ["O", 0.8014, 0.012, 0.8745], ["O", 0.1605, 0.6674, 0.8153], ["O", 0.7459, 0.2327, 0.8908], ["Ti", 0.6477, 0.0974, 0.8619], ["O", 0.0853, 0.5303, 0.8958], ["O", 0.2867, 0.7753, 0.4825], ["Ti", 0.1124, 0.0511, 0.7662], ["O", 0.6645, 0.8069, 0.9086], ["O", 0.2266, 0.216, 0.908], ["O", 0.3023, 0.3129, 0.6813], ["O", 0.6674, 0.3015, 0.6746], ["O", 0.1153, 0.127, 0.9916], ["O", 0.6263, 0.1221, 0.9923], ["O", 0.467, 0.9597, 0.4843], ["O", 0.7042, 0.1227, 0.7696], ["Ti", 0.1058, 0.4901, 0.6787], ["Hf", 0.6622, 0.8602, 0.5955], ["O", 0.9999, 0.0966, 0.6293], ["N", 0.2081, 0.5359, 0.7251], ["Ti", 0.2955, 0.394, 0.6031], ["Hf", 0.1426, 0.1135, 0.5281], ["Ti", 0.5792, 0.4373, 0.655], ["O", 0.9815, 0.458, 0.4854], ["O", 0.2265, 0.2335, 0.4905], ["Hf", 0.6205, 0.2492, 0.7383], ["O", 0.2778, 0.0056, 0.5471], ["N", 0.2024, 0.5271, 0.6298], ["Hf", 0.4931, 0.9383, 0.6974], ["O", 0.217, 0.7571, 0.5708], ["O", 0.2532, 0.4738, 0.5533], ["Ti", 0.3004, 0.7298, 0.8523], ["O", 0.6351, 0.9499, 0.8285], ["O", 0.1762, 0.9014, 0.7449], ["N", 0.9411, 0.7276, 0.86], ["O", 0.9589, 0.5829, 0.6758], ["Ti", 0.0242, 0.8082, 0.8151], ["O", 0.0194, 0.0557, 0.9053], ["O", 0.865, 0.8692, 0.7978], ["O", 0.5375, 0.5458, 0.4907], ["Ti", 0.9005, 0.6677, 0.7261], ["Ti", 0.2166, 0.9282, 0.6857], ["Ti", 0.1626, 0.599, 0.5765], ["Hf", 0.7969, 0.9763, 0.7492], ["Ti", 0.217, 0.3833, 0.8955], ["O", 0.9254, 0.5415, 0.7776], ["Ti", 0.5199, 0.8741, 0.9129], ["O", 0.2701, 0.9956, 0.9473], ["O", 0.4307, 0.9904, 0.7696], ["O", 0.5428, 0.0471, 0.9053], ["Ti", 0.874, 0.1117, 0.9213], ["O", 0.6834, 0.392, 0.7698], ["O", 0.3364, 0.038, 0.6642], ["Hf", 0.3722, 0.8656, 0.5269], ["O", 0.4581, 0.8043, 0.961], ["O", 0.0233, 0.973, 0.555], ["O", 0.6627, 0.7063, 0.8198], ["O", 0.0524, 0.3261, 0.6699], ["Hf", 0.3573, 0.4142, 0.7367], ["O", 0.9528, 0.7896, 0.9587], ["O", 0.7578, 0.4698, 0.9463], ["O", 0.3673, 0.7432, 0.7907], ["Hf", 0.8444, 0.5681, 0.6026], ["O", 0.8862, 0.8838, 0.4546], ["Ti", 0.8857, 0.0654, 0.584]]}, "definitions": "The barrier for holes is the channel's valence edge less the insulator's, and that for electrons is the insulator's conduction edge less the channel's. By our own rule, the glass's valence edge passes over one filled level for every 20 anions, which in oxides usually puts it 0.2 to 0.7 eV under the highest, and with nitrogen can put it further. Its conduction edge passes over up to as many empty levels that are spread over fewer than ten atoms.", "notes_on_the_results": {"why_null": "Most of this design's stacks have no gap, so charge can cross their interfaces and pin the line-up. The mean barriers are left null, as are those of each stack with no gap."}, "run_times": ["r²SCAN and HSE06 on the channel's crystal in our DFT code (8 atoms): 26 s on 16 vCPUs (Intel Xeon).", "melt, quench and vibrations of the glass with PET-MAD, 6 runs (102 atoms): 1,006 to 1,178 s each on 4 vCPUs (Intel Xeon).", "r²SCAN relaxation of the glass in our DFT code, 6 runs (102 atoms): 224 to 1,643 s each on 16 vCPUs (AMD EPYC, Intel Xeon).", "levels of the glass in our DFT code, once with HSE06 and twice with dielectric-dependent PBE0, 6 runs (102 atoms): 353 to 1,717 s each on 16 vCPUs (AMD EPYC).", "melt and quench of the insulator on the channel with PET-MAD, 10 runs (219 atoms): 956 to 1,592 s each on 16 vCPUs (AMD EPYC, Intel Xeon).", "r²SCAN relaxation of the stack in our DFT code, 10 runs (219 atoms): 168 to 379 s each on 16 vCPUs (AMD EPYC, Intel Xeon)."]}